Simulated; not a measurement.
{"formula": "Ir2ZnSn2", "space_group": "Immm", "property": "relaxed structure and formation energy", "method": {"name": "r²SCAN", "program": "our DFT code", "known_error": "On alloys and other crystals with few anions or none in our tests, it missed measured formation enthalpies by 0.05 eV per atom and volumes by 1.5% on average. Its competing phases and elements may have used any of our builds. Put on one zero, their energies agreed within 0.13 meV per atom in nine of ten, but about one magnetic run in fifty ended in another state."}, "notes": ["A learned potential took the relaxation's first steps, and DFT finished it. No distortion of lower symmetry was looked for, except any that an order of spins or orbitals brings, so the crystal may be unstable against one.", "The values with spin–orbit coupling rest on a further run, with no atom moved. All the others leave it out. In our tests on six compounds, our DFT code and VASP differed by 0.01 eV per atom on average in the coupling's effect on the formation energy.", "The hull is built from a list of measured and predicted phases of these elements, in the same method. Most of those were relaxed by a learned potential and then loosely by DFT, which in a few left the potential's cell as it was.", "In our tests the cohesive energies of 22 transition metals missed by 0.4 eV per atom on average, and a compound carries its elements' errors in proportion.", "The states at the Fermi level are averaged over about 0.1 eV.", "The formation energy is relative to fcc Ir, hcp Zn and grey Sn.", "Our list of phases has no other structure of this formula, so none was compared.", "r²SCAN puts grey tin, the reference for Sn, about 0.1 eV per atom too far below white tin, the metal (against the real difference in Mehl et al., arXiv:2010.07168). So a metal's formation energy can be about 0.1 eV too high for each Sn atom, as our fit to measured intermetallics also finds, with a wide scatter. That changes its energy above the hull only where elemental Sn is a competing phase."], "values": {"formation_energy_eV_per_atom": -0.203, "energy_above_hull_meV_per_atom": 77, "cohesive_energy_eV_per_atom": 4.65, "band_gap_eV": 0.0, "states_at_fermi_level_per_eV_per_atom": 0.38, "unenhanced_sommerfeld_coefficient_mJ_per_K2_per_mol_of_atoms": 0.9, "density_g_per_cm3": 12.91, "volume_Å3_per_atom": 17.68, "magnetic_order": "none", "formation_energy_with_spin_orbit_eV_per_atom": -0.177, "band_gap_with_spin_orbit_eV": 0.0, "states_at_fermi_level_with_spin_orbit_per_eV_per_atom": 0.39, "dimensions_of_bonding": 3, "is_polar": false, "nearest_neighbours_Å": {"Ir–Zn": 2.5, "Ir–Sn": 2.77}, "neighbours": {"Ir": "2 Zn at 2.50 Å, 2 Ir at 2.66 and 2.98 Å and 6 Sn (2 at 2.77 and 4 at 2.87 Å)", "Zn": "4 Ir at 2.50 Å and 8 Sn (4 at 3.08 and 4 at 3.22 Å)", "Sn": "6 Ir (2 at 2.77 and 4 at 2.87 Å), 4 Zn (2 at 3.08 and 2 at 3.22 Å) and 1 Sn at 3.11 Å"}, "lowest_mixture_of_other_formulas": [{"formula": "IrSn", "space_group": "P6_3/mmc", "share_of_atoms": 0.444, "formation_energy_eV_per_atom": -0.253, "structure_is_from": "the Materials Project"}, {"formula": "Ir4Zn9", "space_group": "I4/mmm", "share_of_atoms": 0.289, "formation_energy_eV_per_atom": -0.305, "structure_is_from": "our own calculations"}, {"formula": "IrSn2", "space_group": "Fm-3m", "share_of_atoms": 0.267, "formation_energy_eV_per_atom": -0.298, "structure_is_from": "the Materials Project"}], "energy_above_that_mixture_meV_per_atom": 77}, "structure": {"cell": {"a": 4.027, "b": 5.64, "c": 7.785}, "sites": [["Ir", "4g", 0, 0.2638, 0], ["Zn", "2b", 0, 0.5, 0.5], ["Sn", "4i", 0, 0, 0.3001]], "relaxed_in": "r²SCAN", "before_relaxation": {"source": "a calculated one from the Alexandria database", "space_group": "Immm", "cell": {"a": 4.077, "b": 5.679, "c": 7.864}, "sites": [["Ir", "4g", 0, 0.2649, 0], ["Zn", "2b", 0, 0.5, 0.5], ["Sn", "4i", 0, 0, 0.2998]]}}, "notes_on_the_results": {"notes": ["No lower state came from starting with parallel spins."]}, "run_times": {"relaxation_and_ground_state": ["The learned potential PET-MAD, first guess at the structure, which DFT may not use (5 atoms): 20 s on 4 vCPUs (AMD EPYC).", "Our DFT code, r²SCAN single point, 5 runs (5 atoms): from 6 s (500 k-points, light settings) to 12 s (1,152 k-points) on 4 vCPUs, summing to 47 s.", "Our DFT code, r²SCAN relaxation (5 atoms, 576 k-points, 5 steps): 17 s on 4 vCPUs (Intel Xeon).", "Our DFT code, r²SCAN single point with band energies (5 atoms, 576 k-points, bands at 356 k-points): 16 s on 4 vCPUs (Intel Xeon).", "Our DFT code, r²SCAN single point with density of states (5 atoms, 7×7×7 k-mesh, 14×14×14 k-mesh for the density of states): 13 s on 4 vCPUs (AMD EPYC).", "Our DFT code, r²SCAN+SOC single point with density of states (5 atoms, 7×7×7 k-mesh, 14×14×14 k-mesh for the density of states): 14 s on 16 vCPUs (AMD EPYC).", "Together these used 11 vCPU-minutes."]}}